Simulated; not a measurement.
{"material": "ZrO2 with Y on 6.25% of the cation sites and Ta on 6.25% of the cation sites, stress-free", "wanted": "its permittivity, stiffness and piezoelectric constants", "series": ["Fluorite oxides with 2 Y on cation sites and 2 Ta on cation sites, in a cell of 32 formula units, stress-free: the host changes", "ZrO2 with 2 X on cation sites and 2 Ta on cation sites, in a cell of 32 formula units, stress-free: the element X changes", "ZrO2 with 2 Y on cation sites and 2 X on cation sites, in a cell of 32 formula units, stress-free: the element X changes", "ZrO2 with n Y on cation sites and n Ta on cation sites, in a cell of 32 formula units, stress-free: the number n changes"], "method": "Plane-wave PAW DFT in our DFT code, at 0 K, in a neutral periodic cell of 32 formula units, Zr28Y2Ta2O64, with a smooth cutoff centred at 570 eV (510 in HSE06). Structures were searched with the learned potential PET-MAD, and relaxed on the forces of r²SCAN+rVV10. The cations are in one fixed quasi-random arrangement. The search for the tetragonal phase leans against forms in which Hf and Zr lose their eighth bond, so such a form can lie lower. The cell's edges are relaxed and its angles held, but for the monoclinic one. Values in r²SCAN, PBEsol, LDA and HSE06 are each relaxed again in that functional, on its own lattice. Gaps are between the last filled and the first empty level on four k-points that include Γ, after a search for lower electronic states. Optical permittivities and Born charges are by perturbation theory, on k-points that our DFT code refines. The ions' harmonic response, the stiffness and the Berry phases are by finite differences on the k-point (¼, ¼, ¼), and in HSE06 on those four points.", "definitions": "Permittivities are relative and at fixed strain, stiffnesses are at fixed field, and piezoelectric constants are the proper ones. All are those of one domain, with no part from moving walls, hopping defects or a change of phase. Axes 1, 2 and 3 are x, y and z, which lie along or near each cell's a, b and c. In the polar phase a is the long axis, and c points along the polarisation as counted from the fluorite structure. The tetragonal phase has a cell like the fluorite's, and its fourfold axis is that of its largest shift, which is usually a. d33f is along c, with the plane across it clamped. A mean is a third of the trace. The effective polar frequency is that at which one vibration with all the Born charges' strength would give the ions' part of the permittivity. The shifts are means along axis 3, for a field or a strain along it, and linearity is tested only there. Coordinations are Hoppe's effective ones.", "known_errors": ["Mean errors of r²SCAN+rVV10 against measurements at room temperature, with marks that were set beforehand: monoclinic and polar fluorites' static permittivity, 17% on 4 values (mark 25%); bulk yttria-stabilised zirconia's static permittivity, 21% on 4 values (mark 20%) and 44% on 1 change with doping, which misses; doped tetragonal and cubic films' static permittivity, 41% on 6 values (mark 25%), which misses; yttria-stabilised zirconia's optical permittivity, 9% on 1 value (mark 10%).", "For HfO2 and its alloys alone, the sizes were off by these amounts: static permittivity −31 to +145% (8 values).", "For ZrO2 and its alloys alone, the sizes were off by these amounts: static permittivity −11 to +27% (6 values); optical permittivity +9% (1 value).", "Laboratories differ by up to about half on these permittivities. Stiffnesses, piezoelectric constants, strained films and uncompensated vacancies weren't checked against measurements.", "Against denser k-meshes, in one or two doped cells, the semilocal permittivities, stiffnesses and e33 moved by 0.2% at most, and the shears' e by under 2%, but the one k-point splits tetragonal HfO2's two equal principal values by up to 6%.", "In 16 polar cells VASP, along our DFT code's patterns of shifts, differed on average by 2.9% in the ions' part of ε33, 3.7% in e33 and 0.6% in C33.", "In 3 doped hafnias, the standard deviation between two or three quasi-random arrangements was 0 to 2% in the monoclinic phase's mean static permittivity, 1 to 5% in the polar one's, 18 to 39% in the tetragonal one's and 7 to 43% in e33.", "In 5 doped zirconias, the standard deviation between two or three quasi-random arrangements was 0 to 1% in the monoclinic phase's mean static permittivity, 1 to 10% in the polar one's, 2 to 7% in the tetragonal one's and 3 to 32% in e33."], "phases": {"polar orthorhombic (Pca2₁)": {"mean_static_permittivity": {"r²SCAN+rVV10": 25.4, "r²SCAN": 26.3, "PBEsol": 26.7, "LDA": 24.8, "HSE06": 25.2}, "static_permittivity_11_22_33": {"r²SCAN+rVV10": [21.7, 27.4, 27.0], "r²SCAN": [22.2, 28.7, 28.0], "PBEsol": [23.0, 29.5, 27.7], "LDA": [21.5, 27.2, 25.7], "HSE06": [21.3, 27.5, 26.9]}, "mean_optical_permittivity": {"r²SCAN+rVV10": 5.04, "r²SCAN": 5.02, "PBEsol": 5.5, "LDA": 5.49, "HSE06": 4.67}, "e33_C_per_m2": {"r²SCAN+rVV10": -1.7, "r²SCAN": -1.53, "PBEsol": -1.57, "LDA": -1.79, "HSE06": -1.43}, "e31_C_per_m2": {"r²SCAN+rVV10": -1.75, "r²SCAN": -2.06, "PBEsol": -1.63, "LDA": -1.24, "HSE06": -2.13}, "e32_C_per_m2": {"r²SCAN+rVV10": -1.86, "r²SCAN": -1.88, "PBEsol": -1.74, "LDA": -1.66, "HSE06": -1.78}, "e15_C_per_m2": {"r²SCAN+rVV10": -0.25, "r²SCAN": -0.31, "PBEsol": -0.25, "LDA": -0.17, "HSE06": -0.33}, "e24_C_per_m2": {"r²SCAN+rVV10": 0.76, "r²SCAN": 0.76, "PBEsol": 0.8, "LDA": 0.8, "HSE06": 0.67}, "d33_pm_per_V": {"r²SCAN+rVV10": -2.8, "r²SCAN": -2.0, "PBEsol": -2.6, "LDA": -3.6, "HSE06": -1.7}, "d31_pm_per_V": {"r²SCAN+rVV10": -2.8, "r²SCAN": -4.4, "PBEsol": -2.6, "LDA": -0.8, "HSE06": -4.9}, "d32_pm_per_V": {"r²SCAN+rVV10": -2.9, "r²SCAN": -2.8, "PBEsol": -2.8, "LDA": -2.7, "HSE06": -2.3}, "d15_pm_per_V": {"r²SCAN+rVV10": -2.8, "r²SCAN": -3.8, "PBEsol": -3.0, "LDA": -1.8, "HSE06": -4.1}, "d24_pm_per_V": {"r²SCAN+rVV10": 8.8, "r²SCAN": 9.1, "PBEsol": 10.0, "LDA": 9.4, "HSE06": 7.6}, "d33f_pm_per_V": {"r²SCAN+rVV10": -4.65, "r²SCAN": -4.13, "PBEsol": -4.43, "LDA": -4.91, "HSE06": -3.71}, "C11_C22_C33_GPa": {"r²SCAN+rVV10": [366, 382, 367], "r²SCAN": [340, 381, 372], "PBEsol": [355, 370, 357], "LDA": [394, 389, 366], "HSE06": [337, 396, 388]}, "C23_C13_C12_GPa": {"r²SCAN+rVV10": [125, 109, 143], "r²SCAN": [124, 100, 131], "PBEsol": [124, 110, 142], "LDA": [133, 128, 164], "HSE06": [129, 98, 129]}, "C44_C55_C66_GPa": {"r²SCAN+rVV10": [86, 87, 123], "r²SCAN": [84, 81, 118], "PBEsol": [80, 82, 118], "LDA": [85, 91, 128], "HSE06": [88, 80, 118]}, "Hill_bulk_and_shear_moduli_GPa": {"r²SCAN+rVV10": [207, 107], "r²SCAN": [200, 104], "PBEsol": [204, 101], "LDA": [221, 108], "HSE06": [203, 106]}, "gap_eV": {"r²SCAN+rVV10": 4.15, "r²SCAN": 4.16, "PBEsol": 3.64, "LDA": 3.65, "HSE06": 5.32}, "lattice_constants_A": {"r²SCAN+rVV10": [5.274, 5.069, 5.09], "r²SCAN": [5.29, 5.08, 5.105], "PBEsol": [5.26, 5.059, 5.079], "LDA": [5.216, 5.024, 5.039], "HSE06": [5.273, 5.066, 5.092]}, "what_explains_them_in_r²SCAN+rVV10": {"volume_per_cation_site_A3": 34.02, "density_g_per_cm3": 6.282, "by_element": {"Y": {"coordination": 6.8, "bond_A": 2.262, "bader_charge_e": 2.25, "mean_born_charge_e": 4.03, "shift_against_O_pm_per_MV_per_cm": 0.95, "shift_against_O_pm_per_percent_of_strain": -1.72}, "Zr": {"coordination": 6.7, "bond_A": 2.146, "bader_charge_e": 2.69, "mean_born_charge_e": 5.38, "shift_against_O_pm_per_MV_per_cm": 0.91, "shift_against_O_pm_per_percent_of_strain": -1.21}, "Ta": {"coordination": 6.5, "bond_A": 2.045, "bader_charge_e": 3.04, "mean_born_charge_e": 6.28, "shift_against_O_pm_per_MV_per_cm": 0.78, "shift_against_O_pm_per_percent_of_strain": -1.08}, "O": {"coordination": 3.4, "bond_A": 2.141, "bader_charge_e": -1.34, "mean_born_charge_e": -2.68}}, "largest_shear_stress_that_the_held_shape_leaves_GPa": 0.4, "anions'_mean_polar_shift_A": 0.286, "effective_polar_frequency_per_cm": 302, "ions'_part_of_the_permittivity_33": {"linear": 22.1, "between fields of ±1 MV/cm": 22.1}, "with_the_ions_clamped": {"e33_C_per_m2": 0.65, "C33_GPa": 423}, "ions'_part_of_e33_C_per_m2": {"linear": -2.35, "between strains of ±0.5%": -2.35}}}, "tetragonal (P4₂/nmc)": {"mean_static_permittivity": {"r²SCAN+rVV10": 47.1, "r²SCAN": 54.2, "PBEsol": 52.2, "LDA": 44.5, "HSE06": 51.8}, "static_permittivity's_principal_values": {"r²SCAN+rVV10": [20.5, 54.6, 66.1], "r²SCAN": [20.1, 66.3, 76.1], "PBEsol": [22.3, 57.9, 76.3], "LDA": [25.4, 47.8, 60.4], "HSE06": [20.4, 61.5, 73.6]}, "mean_optical_permittivity": {"r²SCAN+rVV10": 5.06, "r²SCAN": 5.03, "PBEsol": 5.54, "LDA": 5.56, "HSE06": 4.7}, "Hill_bulk_and_shear_moduli_GPa": {"r²SCAN+rVV10": [185, 67]}, "gap_eV": {"r²SCAN+rVV10": 4.37, "r²SCAN": 4.4, "PBEsol": 3.86, "LDA": 3.8, "HSE06": 5.58}, "lattice_constants_A": {"r²SCAN+rVV10": [5.206, 5.1, 5.089], "r²SCAN": [5.236, 5.108, 5.101], "PBEsol": [5.182, 5.089, 5.076], "LDA": [5.103, 5.059, 5.036], "HSE06": [5.216, 5.092, 5.085]}, "share_of_Hf_and_Zr_with_eight_bonds_of_those_that_vacancies_allow": {"r²SCAN+rVV10": 1.0, "r²SCAN": 1.0, "PBEsol": 1.0, "LDA": 1.0, "HSE06": 1.0}, "what_explains_them_in_r²SCAN+rVV10": {"volume_per_cation_site_A3": 33.78, "density_g_per_cm3": 6.327, "by_element": {"Y": {"coordination": 7.7, "bond_A": 2.308, "bader_charge_e": 2.26, "mean_born_charge_e": 4.02, "shift_against_O_pm_per_MV_per_cm": 1.93}, "Zr": {"coordination": 6.7, "bond_A": 2.153, "bader_charge_e": 2.7, "mean_born_charge_e": 5.45, "shift_against_O_pm_per_MV_per_cm": 2.43}, "Ta": {"coordination": 4.9, "bond_A": 1.959, "bader_charge_e": 3.0, "mean_born_charge_e": 6.17, "shift_against_O_pm_per_MV_per_cm": 3.5}, "O": {"coordination": 3.2, "bond_A": 2.146, "bader_charge_e": -1.34, "mean_born_charge_e": -2.7}}, "anions'_mean_tetragonal_shift_along_a_b_c_A": [0.25, 0.08, 0.02], "effective_polar_frequency_per_cm": 211, "ions'_part_of_the_permittivity_33": {"linear": 59.4, "between fields of ±1 MV/cm": 61.1}}}, "monoclinic (P2₁/c)": {"mean_static_permittivity": {"r²SCAN+rVV10": 20.2, "r²SCAN": 20.5, "PBEsol": 21.0, "LDA": 19.8, "HSE06": 19.7}, "static_permittivity's_principal_values": {"r²SCAN+rVV10": [16.3, 21.3, 22.9], "r²SCAN": [16.7, 21.6, 23.3], "PBEsol": [17.0, 22.0, 23.9], "LDA": [16.0, 20.7, 22.6], "HSE06": [16.4, 20.5, 22.2]}, "mean_optical_permittivity": {"r²SCAN+rVV10": 4.88, "r²SCAN": 4.84, "PBEsol": 5.29, "LDA": 5.29, "HSE06": 4.5}, "Hill_bulk_and_shear_moduli_GPa": {"r²SCAN+rVV10": [163, 91]}, "gap_eV": {"r²SCAN+rVV10": 4.03, "r²SCAN": 4.01, "PBEsol": 3.49, "LDA": 3.5, "HSE06": 5.15}, "lattice_constants_A": {"r²SCAN+rVV10": [5.289, 5.133, 5.239], "r²SCAN": [5.335, 5.159, 5.23], "PBEsol": [5.3, 5.135, 5.216], "LDA": [5.241, 5.091, 5.188], "HSE06": [5.331, 5.157, 5.201]}, "what_explains_them_in_r²SCAN+rVV10": {"angles_deg": [90.0, 90.0, 99.0], "volume_per_cation_site_A3": 35.11, "density_g_per_cm3": 6.086, "by_element": {"Y": {"coordination": 6.8, "bond_A": 2.253, "bader_charge_e": 2.24, "mean_born_charge_e": 3.99, "shift_against_O_pm_per_MV_per_cm": 0.49}, "Zr": {"coordination": 6.7, "bond_A": 2.142, "bader_charge_e": 2.68, "mean_born_charge_e": 5.3, "shift_against_O_pm_per_MV_per_cm": 0.58}, "Ta": {"coordination": 6.6, "bond_A": 2.046, "bader_charge_e": 3.03, "mean_born_charge_e": 6.32, "shift_against_O_pm_per_MV_per_cm": 0.63}, "O": {"coordination": 3.4, "bond_A": 2.14, "bader_charge_e": -1.34, "mean_born_charge_e": -2.64}}, "largest_shear_stress_that_the_held_shape_leaves_GPa": 0.6, "effective_polar_frequency_per_cm": 343, "ions'_part_of_the_permittivity_33": {"linear": 16.3, "between fields of ±1 MV/cm": 16.3}}}}, "changes": {"from": "ZrO2, stress-free", "the polar phase's mean static permittivity": {"r²SCAN+rVV10": 0.4, "r²SCAN": 0.5, "PBEsol": 0.3, "LDA": 0.3, "HSE06": 0.4, "methods_agree_on_the_sign": "yes"}, "the polar phase's e33, in C/m²": {"r²SCAN+rVV10": -0.04, "r²SCAN": -0.05, "PBEsol": -0.01, "LDA": -0.01, "HSE06": -0.02, "methods_agree_on_the_sign": "too close to tell"}, "the polar phase's d33 with its plane clamped, in pm/V": {"r²SCAN+rVV10": -0.22, "r²SCAN": -0.23, "PBEsol": -0.14, "LDA": -0.15, "HSE06": -0.15, "methods_agree_on_the_sign": "yes"}, "the tetragonal phase's mean static permittivity": {"r²SCAN+rVV10": -1.6, "r²SCAN": -2.6, "PBEsol": 0.7, "LDA": 4.3, "HSE06": -0.5, "methods_agree_on_the_sign": "no"}, "the monoclinic phase's mean static permittivity": {"r²SCAN+rVV10": 0.4, "r²SCAN": 0.4, "PBEsol": 0.4, "LDA": 0.3, "HSE06": 0.5, "methods_agree_on_the_sign": "yes"}}, "r²SCAN+rVV10_structure_of_the_polar_phase": {"cell_A": [[10.547, 0.0, 0.0], [0.0, 10.137, 0.0], [0.0, 0.0, 10.181]], "fractional_positions": {"Y": "0.9872 0.9923 0.9985; 0.4868 0.4954 0.4994", "Zr": "0.9836 0.9916 0.4998; 0.0150 0.7575 0.7486; 0.0137 0.7589 0.2506; 0.9855 0.4914 0.9998; 0.9849 0.4918 0.5006; 0.0162 0.2576 0.7475; 0.0175 0.2591 0.2502; 0.7650 0.9912 0.7517; 0.7654 0.9904 0.2501; 0.7362 0.7593 0.0027; 0.7334 0.7608 0.5030; 0.7656 0.4920 0.2487; 0.7328 0.2569 0.0021; 0.7356 0.2570 0.4983; 0.4842 0.9909 0.9991; 0.4852 0.9930 0.5022; 0.5138 0.7582 0.7484; 0.5153 0.7604 0.2495; 0.4847 0.4923 0.0003; 0.5139 0.2589 0.7505; 0.2644 0.9894 0.7503; 0.2630 0.9914 0.2475; 0.2343 0.7560 0.9981; 0.2335 0.7590 0.4985; 0.2653 0.4893 0.7505; 0.2662 0.4923 0.2504; 0.2333 0.2578 0.0015; 0.2360 0.2588 0.5006", "Ta": "0.7667 0.4899 0.7511; 0.5156 0.2590 0.2511", "O": "0.8634 0.8487 0.8701; 0.8822 0.8569 0.6240; 0.8658 0.8572 0.3760; 0.8757 0.8488 0.1290; 0.9295 0.5827 0.8124; 0.8114 0.5875 0.5799; 0.9307 0.5911 0.3222; 0.8150 0.5871 0.0683; 0.8580 0.3600 0.8708; 0.8838 0.3586 0.6261; 0.8646 0.3581 0.3751; 0.8848 0.3567 0.1233; 0.9274 0.0942 0.8088; 0.8136 0.0902 0.5661; 0.9307 0.0928 0.3205; 0.8089 0.0934 0.0745; 0.6163 0.8865 0.8749; 0.6329 0.9030 0.6250; 0.6161 0.8952 0.3750; 0.6319 0.8959 0.1240; 0.6867 0.6462 0.8157; 0.5685 0.6750 0.5729; 0.6804 0.6555 0.3252; 0.5684 0.6594 0.0692; 0.6186 0.3983 0.8719; 0.6452 0.3933 0.6309; 0.6146 0.3835 0.3662; 0.6312 0.3907 0.1256; 0.6769 0.1553 0.8278; 0.5647 0.1649 0.5684; 0.6766 0.1607 0.3149; 0.5591 0.1635 0.0786; 0.3663 0.8555 0.8746; 0.3838 0.8581 0.6252; 0.3658 0.8624 0.3740; 0.3858 0.8553 0.1230; 0.4338 0.5904 0.8197; 0.3093 0.5955 0.5758; 0.4283 0.5951 0.3088; 0.3152 0.5854 0.0650; 0.3677 0.3561 0.8777; 0.3785 0.3501 0.6285; 0.3691 0.3481 0.3678; 0.3894 0.3513 0.1283; 0.4327 0.0898 0.8188; 0.3160 0.0884 0.5665; 0.4372 0.0998 0.3139; 0.3147 0.0866 0.0664; 0.1217 0.8866 0.8684; 0.1325 0.8935 0.6226; 0.1135 0.8953 0.3734; 0.1390 0.8862 0.1277; 0.1776 0.6525 0.8218; 0.0611 0.6624 0.5667; 0.1811 0.6591 0.3204; 0.0625 0.6602 0.0678; 0.1138 0.3899 0.8752; 0.1325 0.3954 0.6243; 0.1175 0.3946 0.3758; 0.1357 0.3998 0.1246; 0.1810 0.1565 0.8223; 0.0667 0.1612 0.5685; 0.1841 0.1583 0.3209; 0.0710 0.1694 0.0771"}}, "run_times": ["one phase's search with PET-MAD, and its r²SCAN+rVV10 relaxations in our DFT code, 6 runs (96 atoms): 158 to 360 s each on 8 vCPUs (AMD EPYC).", "r²SCAN+rVV10 relaxations and responses to fields and strains, for 3 phases, in our DFT code (96 atoms): 3,120 s on 16 vCPUs (AMD EPYC).", "the phases relaxed again in r²SCAN, in our DFT code, with steps from PET-MAD (96 atoms): 246 s on 8 vCPUs (AMD EPYC).", "r²SCAN relaxations and responses to fields and strains, for 3 phases, in our DFT code (96 atoms): 1,379 s on 16 vCPUs (AMD EPYC).", "the phases relaxed again in PBEsol, in our DFT code, with steps from PET-MAD (96 atoms): 146 s on 8 vCPUs (AMD EPYC).", "PBEsol relaxations and responses to fields and strains, for 3 phases, in our DFT code (96 atoms): 1,255 s on 16 vCPUs (AMD EPYC).", "the phases relaxed again in LDA, in our DFT code, with steps from PET-MAD (96 atoms): 214 s on 8 vCPUs (AMD EPYC).", "LDA relaxations and responses to fields and strains, for 3 phases, in our DFT code (96 atoms): 760 s on 16 vCPUs (AMD EPYC).", "HSE06 relaxations and responses to fields and strains, for 3 phases, in our DFT code (96 atoms): 343 s on one H200."]}